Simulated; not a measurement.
{"formula": "C6H11N3O3", "space_group": "P2_1", "property": "refractive index and optical absorption", "method": {"name": "r²SCAN+rVV10 by independent particles, moved to HSE06's gap, without excitons, local fields, phonons or spin–orbit coupling", "program": "dft", "known_error": "In our tests on three crystals of molecules or rare-gas atoms the refractive index was 6 to 9% too high, partly because their relaxed cells are denser than the measured ones."}, "notes": ["The onsets rest on HSE06's gap, which is too narrow in such crystals, and leave out excitons, which lower a real edge and so take back much of that error, or reverse it. In our two tests, that gap lay 0.3 and 0.4 eV above the measured edge of absorption.", "Coordinates of k are in the reciprocal axes of the conventional cell.", "The remaining notes are on the crystal's structure and ground state.", "In a crystal of molecules, the gap in r²SCAN+rVV10 was typically 35 to 45% narrower than by G₀W₀ in our tests."], "structure": {"cell": {"a": 4.702, "b": 10.536, "c": 8.358, "beta": 99.34}, "sites": [["C", "2a", 0.0184, 0, 0.3872], ["C", "2a", 0.1157, 0.009, 0.2222], ["C", "2a", 0.2446, 0.0986, 0.7468], ["C", "2a", 0.3353, 0.8485, 0.5485], ["C", "2a", 0.3758, 0.2079, 0.8465], ["C", "2a", 0.4477, 0.3238, 0.303], ["H", "2a", 0.0475, 0.5303, 1.0178], ["H", "2a", 0.0738, 0.5908, 0.5841], ["H", "2a", 0.15, 0.4282, 0.617], ["H", "2a", 0.3044, 0.5173, 0.8846], ["H", "2a", 0.2465, 0.3747, 0.3068], ["H", "2a", 0.21, 0.2803, 0.8463], ["H", "2a", 0.4117, 0.2221, 0.2921], ["H", "2a", 0.4386, 0.7486, 0.1975], ["H", "2a", 0.4367, 0.1757, 0.9715], ["H", "2a", 0.4674, 0.6212, 0.4161], ["H", "2a", 0.5296, 0.358, 0.1956], ["O", "2a", 0.0386, 0.0375, 0.78], ["O", "2a", 0.2258, 0.7634, 0.4566], ["O", "2a", 0.3748, 0.0088, 0.2114], ["N", "2a", 0.0961, 0.5202, 0.9034], ["N", "2a", 0.2542, 0.9708, 0.5159], ["N", "2a", 0.3696, 0.0679, 0.6169]], "relaxed_in": "r²SCAN+rVV10", "starting_structure": "a measured one from the Crystallography Open Database"}, "values": {"refractive_index_at_long_wavelengths": 1.58, "electronic_permittivity": 2.5, "refractive_index_at_589_nm": 1.6, "refractive_index_at_589_nm_by_polarisation": {"along c": 1.59, "along b": 1.59, "perpendicular to the bc plane": 1.61}, "birefringence_at_long_wavelengths": 0.02, "birefringence_at_589_nm": 0.021, "abbe_number": 53, "onset_of_direct_absorption_at_1_per_μm_eV": 6.47, "onset_above_band_gap_eV": 0.25, "onset_of_direct_absorption_at_10_per_μm_eV": 6.55, "direct_absorption_at_589_nm_per_μm": 0, "efficiency_of_an_ideal_solar_cell_0.5_μm_thick_by_direct_absorption_percent": 0.0}, "ground_state": {"method": "r²SCAN+rVV10", "program": "dft", "energy_above_hull_meV_per_atom": 164, "magnetic_order": "none"}, "notes_on_the_results": {"notes": ["Every transition is moved up by 1.26 eV, which makes the least direct gap 6.46 eV, as in HSE06. The band gap in HSE06 is 6.21 eV, and without phonons nothing is absorbed between the two.", "The transition across r²SCAN+rVV10's least direct gap, at a point near k = (0.49, 0, −0.22), is weak: its Kane energy 2|p|²/m is 0.08 eV, as a mean over polarisations. The first transition at that point whose mean Kane energy is 1 eV or more lies 1.40 eV higher. But absorption is strong just above that gap, so the transition across the least direct gap doesn't describe the edge.", "Some polarisation reaches 1 per μm at 6.46 eV, and at 6.54 eV all of them do, a spread of 0.08 eV. The first polarisation lies along b and the last perpendicular to the bc plane, 90° apart.", "Up to 13 eV, the mean ε₂, smoothed by 0.1 eV, has peaks of 2.5 at 7.2 eV and 2.7 at 9.9 eV.", "The remaining notes are on the crystal's structure and ground state.", "Its volume ends 6% smaller than in the measured structure from which it began. The calculation leaves out thermal and zero-point expansion."]}, "run_times": {"this_property": ["HSE06 single point with band energies (46 atoms, 20 k-points, bands at 7 k-points): 27 s on 16 vCPUs (AMD EPYC).", "r²SCAN+rVV10 single point with independent-particle optics (46 atoms, 48 k-points, 24-point k-mesh for the optics, 173 bands, k·p interpolation between the k-points): 35 s on 16 vCPUs (AMD EPYC).", "r²SCAN+rVV10 single point with independent-particle optics (46 atoms, 48 k-points, 1 k-point for the optics, 72 empty bands): 27 s on 16 vCPUs (AMD EPYC).", "Together these used 24 vCPU-minutes."]}}